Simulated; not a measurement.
{"formula": "Rh(Se2O5)(SeO4)", "space_group": "Cc", "property": "refractive index and optical absorption", "method": {"name": "r²SCAN by independent particles, moved to HSE06's gap, without excitons, local fields, phonons or spin–orbit coupling", "program": "dft", "known_error": "We have no test on magnets, and in our tests on 54 other crystals with direct gaps over 1.2 eV, it missed the refractive index measured below the gap by 3% on average."}, "notes": ["The onsets share the error of HSE06's gap. In our one test on a magnet of a 4d or 5d metal HSE06's gap was about 2 eV wider than the measured one, and in 44 magnetic insulators of 3d metals it missed by 0.7 eV on average.", "Coordinates of k are in the reciprocal axes of the conventional cell.", "The remaining notes are on the crystal's structure and ground state.", "r²SCAN can choose the wrong magnetic order, or give one to a crystal that really has none."], "caution": "Some of these results are doubtful; see the notes after them.", "values": {"refractive_index_at_long_wavelengths": 2.34, "electronic_permittivity": 5.46, "refractive_index_at_589_nm": 1.91, "refractive_index_at_589_nm_by_polarisation": {"at 28° from c": 1.79, "at 57° from a": 1.92, "along b": 2.0}, "birefringence_at_long_wavelengths": 0.161, "birefringence_at_589_nm": 0.217, "abbe_number": null, "onset_of_direct_absorption_at_1_per_μm_eV": 1.46, "onset_above_band_gap_eV": 0.01, "onset_of_direct_absorption_at_10_per_μm_eV": 1.5, "direct_absorption_at_589_nm_per_μm": 4.2, "efficiency_of_an_ideal_solar_cell_0.5_μm_thick_by_direct_absorption_percent": 30.6}, "structure": {"cell": {"a": 13.481, "b": 6.633, "c": 9.297, "beta": 119.03}, "sites": [["Rh", "4a", 0, 0.2031, 0], ["Se", "4a", 0.1043, 0.4531, 0.7882], ["Se", "4a", 0.2592, 0.0274, 0.2963], ["Se", "4a", 0.3675, 0.3802, 0.719], ["O", "4a", 0.018, 0.2806, 0.8017], ["O", "4a", 0.0233, 0.4781, 0.0833], ["O", "4a", 0.1427, 0.3647, 0.418], ["O", "4a", 0.1655, 0.1216, 0.1097], ["O", "4a", 0.2116, 0.3357, 0.7927], ["O", "4a", 0.3373, 0.2436, 0.3575], ["O", "4a", 0.3513, 0.1085, 0.732], ["O", "4a", 0.4554, 0.4245, 0.9252], ["O", "4a", 0.4824, 0.3728, 0.6883]], "relaxed_in": "r²SCAN", "starting_structure": "a calculated one from the Alexandria database"}, "ground_state": {"method": "r²SCAN", "program": "dft", "energy_above_hull_meV_per_atom": 82, "magnetic_order": "ferromagnetic"}, "notes_on_the_results": {"notes": ["Every transition is moved up by 1.16 eV, which makes the least direct gap 1.46 eV, as in HSE06. That is also its band gap, to within 0.02 eV.", "The transition across r²SCAN's least direct gap, at the zone-boundary point k = (0.5, 0.5, −0.5), is weak: its Kane energy 2|p|²/m is 0.03 eV, as a mean over polarisations. No transition at that point up to 3.0 eV higher has a mean Kane energy of 1 eV. But absorption is strong just above that gap, so the transition across the least direct gap doesn't describe the edge.", "The polarisations' onsets lie close together: their spread, from where one reaches 1 per μm to where all do, is 0.04 eV.", "Up to 8 eV, the mean ε₂, smoothed by 0.1 eV, has peaks of 2.9 at 1.6 eV, 2.6 at 2.8 eV, 2.2 at 3.9 eV and 5.1 at 5.8 eV.", "Light of 589 nm lies above the direct gap, so the index there is the real part of a complex one, which we haven't tested and which can change fast with the wavelength. The mean index rises by 0.1536 from 656 to 486 nm, for an Abbe number of 6.0, which doesn't count, since the crystal absorbs at or near those wavelengths.", "Sunlight (AM1.5G) offers 30.9 mA/cm² above the band gap of 1.45 eV, of which a film 500 nm thick on a mirror, with no reflection at its front, absorbs 28.9. With only the radiative loss of a perfect absorber with that gap, a film's efficiency would be 30.6%. That is as uncertain as the absorption near the edge.", "The shift exceeds the gap that it corrects, so the strength of the absorption near the edge is uncertain. Where that absorption is strong, the index is uncertain too, even at long wavelengths. In a magnet one shift for all transitions is crude, and those within an ion's own shell, which colour many such crystals, are missing.", "HSE06 can hold up moments and open a false gap in a compound of a 4d or 5d metal that is really a metal, as many ruthenates and molybdates are.", "The remaining notes are on the crystal's structure and ground state.", "Without a U, the gap in r²SCAN of a compound with moments on an open d shell can be several times too narrow.", "The ground state leaves out spin–orbit coupling, which is strong on Rh, and can change or remove the moments, and with them the order and any gap."]}, "run_times": {"this_property": ["HSE06 single point with band energies (26 atoms, 30 k-points, bands at 6 k-points, spin-polarised): 2.0 min on 16 vCPUs (AMD EPYC).", "r²SCAN single point with independent-particle optics (26 atoms, 144 k-points, 208 bands, k·p interpolation between the k-points, spin-polarised): 3.7 min on 16 vCPUs (AMD EPYC).", "r²SCAN single point with independent-particle optics (26 atoms, 144 k-points, 1 k-point for the optics, 41 empty bands, spin-polarised): 1.8 min on 16 vCPUs (AMD EPYC).", "Together these used 2.0 vCPU-hours."]}}